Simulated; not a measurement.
{"formula": "Fe5Si3", "space_group": "Pbam", "property": "electric field gradients and quadrupole couplings", "method": {"name": "r²SCAN", "program": "dft", "known_error": "In our tests on 74 crystals, none a known magnet or with a U, 83 quadrupole couplings lay typically 10% from the measured ones, but small ones can be far off, and in four salts with nearly degenerate d orbitals Fe's Mössbauer splittings were mostly 1.6 to 3 times too large."}, "notes": ["The gradients are for atoms at rest. Vzz is the tensor's principal value of largest size. A site's number counts its element's sites in the structure's order.", "The gradients are those of the magnetic state, whose order, uneven filling of the orbitals or slight distortion can give a site a gradient or an asymmetry that the structure's symmetry forbids. Where it makes a site's atoms differ, the largest is given.", "The remaining notes are on the crystal's structure and ground state.", "r²SCAN puts the magnetic metals Cr, Fe and Co too low in energy beside many of their compounds, so one that has been made can seem unstable, most of all where that element is among its competing phases.", "r²SCAN can give a metal moments that are too large, or that the real one lacks, and can choose the wrong order."], "caution": "Some of these results are doubtful; see the notes after them.", "values": {"sites": {"Fe1": {"Vzz_1e21_V_per_m2": 3.17, "asymmetry": 0.45, "Vzz_axis": "at 74° to its shortest bond (to Fe)"}, "Fe2": {"Vzz_1e21_V_per_m2": 3.09, "asymmetry": 0.86, "Vzz_axis": "at 74° to its shortest bond (to Fe)"}, "Fe3": {"Vzz_1e21_V_per_m2": 1.94, "asymmetry": 0.8, "Vzz_axis": "at 79° to its shortest bond (to Si)"}, "Si1": {"Vzz_1e21_V_per_m2": 3.25, "asymmetry": 0.63}, "Si2": {"Vzz_1e21_V_per_m2": -1.48, "asymmetry": 0.5}}}, "structure": {"cell": {"a": 4.903, "b": 9.655, "c": 3.798}, "sites": [["Fe", "2a", 0, 0, 0], ["Fe", "4g", 0.0752, 0.2498, 0], ["Fe", "4h", 0.1853, 0.6086, 0.5], ["Si", "2c", 0, 0.5, 0], ["Si", "4h", 0.1801, 0.862, 0.5]], "relaxed_in": "r²SCAN", "starting_structure": "a guess, made by putting other elements into another crystal's structure, and relaxing or resizing it with learned potentials"}, "ground_state": {"method": "r²SCAN", "program": "dft", "energy_above_hull_meV_per_atom": 96, "magnetic_order": "antiferromagnetic", "kind_of_order_is_decided_in_this_method": false}, "notes_on_the_results": {"notes": ["By Löwdin's projections, Fe1's d orbitals hold 6.90 electrons, and dxy + dx²−y² − (dxz + dyz)/2 − dz² is +0.07, with z along the axis of Vzz; Fe2's d orbitals hold 6.83 electrons, and dxy + dx²−y² − (dxz + dyz)/2 − dz² is +0.09, with z along the axis of Vzz; Fe3's d orbitals hold 7.01 electrons, and dxy + dx²−y² − (dxz + dyz)/2 − dz² is +0.03, with z along the axis of Vzz. These counts move charge from anions to cations, so they compare only between sites with like neighbours, and to about 0.03 electron. A positive imbalance makes Vzz more positive, but uneven p orbitals, which aren't counted, often outweigh it.", "At Si1 and Si2, a coarser mesh of k-points may change the gradient by up to a quarter, or by 0.04 × 10²¹ V/m² where it is small.", "Where the asymmetry is near 1, Vzz's sign and axis say little.", "The remaining notes are on the crystal's structure and ground state.", "Another structure of this formula, a measured one (COD 9009219) in space group P6_3/mcm, lies 89 meV per atom below the crystal.", "The magnetic order is undecided, since the lowest states are too close to rank with confidence.", "In its magnetic order, a distortion strains the crystal by up to 1.8% and shifts atoms by up to 0.04 Å, which is averaged out in the structure that is given."]}, "run_times": {"this_property": ["r²SCAN single point with electric field gradients, 2 runs (32 atoms, spin-polarised): 59 s (144 k-points) and 65 s (280 k-points) on 16 vCPUs.", "r²SCAN single point (32 atoms, 256 k-points, spin-polarised): 2.9 min on 16 vCPUs (Intel Xeon).", "Together these used 79 vCPU-minutes."]}}